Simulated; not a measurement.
{"formula": "Ti5P2", "space_group": "C2/c", "property": "orbital make-up of the electronic states", "method": {"name": "r²SCAN, with Löwdin's projections of the states", "program": "our DFT code", "known_error": "In our tests on 61 crystals, our DFT code and VASP agreed within 0.05 eV on a centre and 1 point on a share nine times in ten, but another choice of orbitals often changes a share by 10 to 60% of itself, and typically moves a centre by 0.1 eV, or by 0.3 for an early metal's d and 0.7 for a metal's p."}, "notes": ["Our DFT code projects the states on free atoms' orbitals, made orthogonal by Löwdin's method, and our own script averages over energy, so counts and shares are approximate.", "A shell's centre is the mean energy of the middle 80% of its filled states, over all its element's atoms, and its marks are the means around their 10% and 90% points. Its count includes its share of the bonds, so a formally empty shell has one too.", "Energies are from the Fermi level, and states are counted down to −17 eV. A shell may have gaps between its marks, so its centre is a mean and needn't be a level. Weight in a distant band can pull a mark far out, and the centre too.", "Densities of states are of both spins, and are converged to about 5%, except beside narrow peaks and in dips. Those at the Fermi level are averaged over about 0.1 eV, so beside a steep edge they take in its tail.", "The rest of the states lies in shells that aren't named, such as most elements' outer s, or in no orbital, as between the atoms. Most metals' empty p shells aren't projected on, so their neighbours' counts and shares take in part of that weight."], "values": {"filled_shells": {"Ti 3d": {"electrons_per_atom": 3.0, "centre_eV": -1.63, "lower_mark_eV": -5.1, "upper_mark_eV": -0.3}, "P 3p": {"electrons_per_atom": 3.8, "centre_eV": -4.47, "lower_mark_eV": -5.9, "upper_mark_eV": -3.1}}, "states_at_the_fermi_level_per_eV_per_atom": 0.75, "mean_states_per_eV_per_atom_in_ranges_from_the_fermi_level": {"−1.5 to 0 eV": 1.01, "−0.3 to 0 eV": 0.81, "0 to 0.3 eV": 0.74, "0 to 1.5 eV": 0.9}, "shares_at_the_fermi_level_percent": {"Ti 3d": 88, "P 3p": 3, "the rest": 9}, "states_at_the_fermi_level_per_eV_per_atom_of_its_element": {"Ti 3d": 0.93, "P 3p": 0.074}}, "structure": {"cell": {"a": 13.046, "b": 5.035, "c": 6.563, "beta": 95.48}, "sites": [["Ti", "4e", 0, 0.1379, 0.25], ["Ti", "8f", 0.0919, 0.3621, 0.9287], ["Ti", "8f", 0.2254, 0.1001, 0.3073], ["P", "8f", 0.1071, 0.1762, 0.5765]], "relaxed_in": "r²SCAN", "starting_structure": "a calculated one from the Alexandria database"}, "ground_state": {"method": "r²SCAN", "program": "our DFT code", "energy_above_hull_meV_per_atom": 94, "magnetic_order": "none"}, "notes_on_the_results": {"notes": ["Within 1.5 eV of the Fermi level the density of states, per eV and atom and averaged over about 0.1 eV, is highest (1.34) at −0.95 eV. Within 1.5 eV of the Fermi level it is lowest (0.74) at −0.35 eV."]}, "run_times": {"this_property": ["Our DFT code, r²SCAN single point with density of states (14 atoms, 384 k-points, 1,960-point k-mesh for the density of states): 2.2 min on 16 vCPUs (Intel Xeon)."]}}